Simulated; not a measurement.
{"formula": "Mn2CoGe", "space_group": "Imm2", "property": "surface energy and work function", "of": {"face": "(0 0 1)", "terminations": ["MnGe, with MnCo at 2.00 Å beneath it as cut", "MnCo, with MnGe at 2.00 Å beneath it as cut"]}, "method": {"name": "r²SCAN on a slab", "program": "dft", "known_error": "In our r²SCAN tests on four faces of Fe and Ni, work functions were 0.25 to 1.0 eV too low, and Fe's mean surface energy matched measurement; other magnets' are untested."}, "notes": ["The slab was started in the crystal's magnetic order, and no other was tried at the face.", "The surface stress is rough: in our test on one face of a metal, it went from 0.8 to 1.9 N/m with the mesh and the thickness.", "The moments are sizes, for each element's outermost atoms, however deep those lie. Each is within a sphere whose radius is about 0.4 of its atom's shortest bond, so a change in that bond at the face changes the value by that alone.", "The cut breaks 15.1 Co–Ge (2.56 Å), 15.1 Mn–Co (2.81 Å), 15.1 Mn–Ge (2.77 Å) and 15.1 Mn–Mn (2.58 Å) bonds per nm², for the two new faces together.", "The slab's two sides differ, so its energy and stress are their means, and any pair of numbers is in the order of the terminations.", "The slab is bare and stoichiometric. A learned potential (PET-OMat) chose its cut and starting positions, from which r²SCAN relaxed it, with its middle held. A reconstruction may have been missed, and no other thickness was tried.", "The remaining notes are on the crystal's structure and ground state.", "r²SCAN puts the magnetic metals Cr, Fe and Co too low in energy beside many of their compounds, so one that has been made can seem unstable, most of all where that element is among its competing phases.", "r²SCAN can give a metal moments that are too large, or that the real one lacks, and can choose the wrong order.", "r²SCAN's large moments on Mn made several metals' volumes over 5% too large in our tests."], "caution": "The crystal's structure or ground state is in some doubt; see the notes after the results.", "values": {"mean_surface_energy_J_per_m2": 1.42, "work_function_eV": [4.04, 4.55], "mean_tensile_surface_stress_averaged_over_directions_N_per_m": 1.3, "outer_atoms_move_out_from_slab_middle_A": [{"Ge": -0.06, "Mn": 0.16}, {"Co": -0.19, "Mn": 0.17}], "moment_within_spheres_of_topmost_atoms_μB": [{"Mn": 3.94, "Co": 1.88}, {"Mn": 4.05, "Co": 1.85}], "their_moment_within_spheres_in_the_crystal_μB": [{"Mn": 3.4, "Co": 1.79}, {"Mn": 3.5, "Co": 1.79}]}, "structure": {"cell": {"a": 3.333, "b": 3.971, "c": 7.92}, "sites": [["Mn", "2a", 0, 0, 0], ["Mn", "2b", 0, 0.5, 0.2506], ["Co", "2a", 0, 0, 0.5024], ["Ge", "2b", 0, 0.5, 0.7565]], "relaxed_in": "r²SCAN", "starting_structure": "a calculated one from the Materials Project", "slab": {"atoms": 24, "thickness_A": 23.8, "surface_cell": {"a": 3.33, "b": 3.97, "gamma": 90.0}}}, "ground_state": {"method": "r²SCAN", "program": "dft", "energy_above_hull_meV_per_atom": 76, "magnetic_order": "antiferromagnetic"}, "notes_on_the_results": {"notes": ["Another cut of this face gives 1.5 J/m², as the mean of its two sides.", "The remaining notes are on the crystal's structure and ground state.", "The crystal's relaxation began in space group F-43m with 4 atoms in the primitive cell, and didn't keep that symmetry.", "Against the structure on which the magnetic orders were first compared, the lowest one's relaxation strains the crystal by up to 27.9%."]}, "run_times": {"this_property": ["The learned potential PET-OMat, first guess at the structure, which DFT may not use (8 atoms): 9 s on 4 vCPUs (AMD EPYC).", "The learned potential PET-OMat, screening and relaxations of candidate slabs, 3 runs (at most 96 atoms): from 33 s (1 face) to 2.2 min (13 faces) on 16 vCPUs, summing to 3.5 min.", "r²SCAN relaxation in a fixed cell, 4 runs (spin-polarised, cell with vacuum): from 10 min (24 atoms, 55 k-points, 5 steps) to 32 min (32 atoms, 55 k-points, 6 steps) on 16 vCPUs, summing to 76 min.", "r²SCAN relaxation in a fixed cell (24 atoms, 110 k-points, spin-polarised, cell with vacuum, 10 steps): 97 min on 32 vCPUs (Intel Xeon).", "r²SCAN single point, 7 runs (spin-polarised): from 1.7 min (8 atoms, 2,142 k-points) to 14 min (32 atoms, 119 k-points, cell with vacuum) on 16 vCPUs, summing to 47 min.", "r²SCAN single point (24 atoms, 238 k-points, spin-polarised, cell with vacuum): 69 min on 32 vCPUs (Intel Xeon).", "r²SCAN relaxation in a fixed cell, with its SCF unconverged (24 atoms, 110 k-points, spin-polarised, cell with vacuum, 3 steps): 22 min on 16 vCPUs (AMD EPYC).", "r²SCAN single point, with its SCF unconverged (24 atoms, 238 k-points, spin-polarised, cell with vacuum): 17 min on 16 vCPUs (AMD EPYC).", "Together these used 133 vCPU-hours.", "These runs were for 5 cuts of its faces together."]}}